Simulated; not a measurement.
{"formula": "V5W2Mo", "space_group": "I4/mmm", "property": "relaxed structure and formation energy", "method": {"name": "r²SCAN", "program": "dft", "known_error": "On magnetic metals in our tests, it missed measured formation enthalpies by 0.08 eV per atom and volumes by 2% on average. Its competing phases and elements may have used any of our builds. Put on one zero, their energies agreed within 0.13 meV per atom in nine of ten, but about one magnetic run in fifty ended in another state."}, "notes": ["A learned potential took the relaxation's first steps, and DFT finished it. No distortion of lower symmetry was looked for, except any that an order of spins or orbitals brings, so the crystal may be unstable against one.", "The values with spin–orbit coupling rest on a further run, with no atom moved and the spins started along c. All the others leave it out.", "The hull is built from a list of measured and predicted phases of these elements, in the same method. Most of those were relaxed by a learned potential and then loosely by DFT, which in a few left the potential's cell as it was.", "In our tests the cohesive energies of 22 transition metals missed by 0.4 eV per atom on average, and a compound carries its elements' errors in proportion.", "The states at the Fermi level are averaged over about 0.1 eV.", "A label such as V1 counts that element's sites, in the structure's order.", "The formation energy is relative to bcc V, bcc W and bcc Mo.", "Our list of phases has no other structure of this formula, so none was compared.", "r²SCAN can give a metal moments that are too large, or that the real one lacks, and can choose the wrong order."], "caution": "Some of these results are doubtful; see the notes after them.", "values": {"formation_energy_eV_per_atom": -0.074, "energy_above_hull_meV_per_atom": 10, "cohesive_energy_eV_per_atom": 5.69, "band_gap_eV": 0.0, "states_at_fermi_level_per_eV_per_atom": 1.06, "unenhanced_sommerfeld_coefficient_mJ_per_K2_per_mol_of_atoms": 2.5, "density_g_per_cm3": 10.55, "volume_Å3_per_atom": 14.13, "magnetic_order": "antiferromagnetic", "kind_of_order_is_decided_in_this_method": false, "net_moment_μB_per_formula_unit": 0.0, "formation_energy_with_spin_orbit_eV_per_atom": -0.068, "band_gap_with_spin_orbit_eV": 0.0, "states_at_fermi_level_with_spin_orbit_per_eV_per_atom": 1.07, "dimensions_of_bonding": 3, "is_polar": false, "nearest_neighbours_Å": {"V–Mo": 2.63, "V–V": 2.63, "V–W": 2.63}, "neighbours": {"V1": "8 V at 2.63 Å, 2 W at 3.00 Å and 4 Mo at 3.05 Å", "V2": "4 W (2 at 2.63 and 2 at 2.67 Å), 8 V (2 at 2.63 and 6 at 3.01 to 3.07 Å) and 2 Mo at 2.63 Å", "W": "9 V (4 at 2.63, 4 at 2.67 and 1 at 3.00 Å), 4 W at 3.05 Å and 1 Mo at 3.08 Å", "Mo": "12 V (8 at 2.63 and 4 at 3.05 Å) and 2 W at 3.08 Å"}, "lowest_mixture_of_other_formulas": [{"formula": "V4W5", "space_group": "C2/m", "share_of_atoms": 0.45, "formation_energy_eV_per_atom": -0.09, "structure_is_from": "OQMD"}, {"formula": "V14Mo", "space_group": "P-1", "share_of_atoms": 0.285, "formation_energy_eV_per_atom": -0.04, "structure_is_from": "our own calculations"}, {"formula": "V3Mo2", "space_group": "R-3m", "share_of_atoms": 0.265, "formation_energy_eV_per_atom": -0.121, "structure_is_by_analogy": true}], "energy_above_that_mixture_meV_per_atom": 10}, "structure": {"cell": {"a": 4.311, "c": 12.164}, "sites": [["V", "2a", 0, 0, 0], ["V", "8g", 0, 0.5, 0.1236], ["W", "4e", 0, 0, 0.2469], ["Mo", "2b", 0, 0, 0.5]], "relaxed_in": "r²SCAN", "before_relaxation": {"source": "a calculated one from the Alexandria database", "space_group": "I4/mmm", "cell": {"a": 4.329, "c": 12.264}, "sites": [["V", "2a", 0, 0, 0], ["V", "8g", 0, 0.5, 0.1235], ["W", "4e", 0, 0, 0.2471], ["Mo", "2b", 0, 0, 0.5]]}}, "notes_on_the_results": {"notes": ["The relaxed crystal is itself among the listed phases, one from Alexandria.", "The magnetic order is undecided, since the lowest states are too close to rank with confidence.", "In its magnetic order, a distortion strains the crystal by up to 0.3%, which is averaged out in the structure that is given."]}, "run_times": {"relaxation_and_ground_state": ["The learned potential PET-OMat, first guess at the structure, which DFT may not use (8 atoms): 14 s on 4 vCPUs (AMD EPYC).", "r²SCAN single point, 16 runs: from 6 s (8 atoms, 256 k-points, light settings) to 40 s (8 atoms, 800 k-points, spin-polarised) on 4 vCPUs (AMD EPYC), summing to 6.2 min.", "r²SCAN single point, 3 runs (16 atoms, spin-polarised): from 10 s (144 k-points, light settings) to 43 s (400 k-points) on 16 vCPUs (AMD EPYC), summing to 67 s.", "r²SCAN relaxation, 4 runs (spin-polarised): from 12 s (8 atoms, 400 k-points, 5 steps) to 81 s (16 atoms, 400 k-points, 5 steps) on 16 vCPUs (AMD EPYC), summing to 2.5 min.", "r²SCAN single point with band energies (16 atoms, 400 k-points, bands at 282 k-points, spin-polarised): 71 s on 16 vCPUs (AMD EPYC).", "r²SCAN single point with density of states (16 atoms, 108 k-points, 864-point k-mesh for the density of states, spin-polarised): 31 s on 16 vCPUs (AMD EPYC).", "r²SCAN+SOC single point with density of states (16 atoms, 108 k-points, 864-point k-mesh for the density of states): 2.6 min on 16 vCPUs (AMD EPYC).", "Together these used 2.5 vCPU-hours."]}}